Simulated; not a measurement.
{"formula": "Co3InN", "space_group": "Pm-3m", "property": "magnetic ground state among collinear orders", "method": {"name": "r²SCAN", "program": "dft", "known_error": "On metals of V to Ni other than oxides and halides in our tests, it told rightly whether a magnet has a net moment or is an antiferromagnet in 82 of 96, made strong magnets' net moments 14% too large on average, and gave moments to 13 of 22 that have no magnetic order."}, "notes": ["The moments are spins alone, and a site's is that within a sphere whose radius is about 0.4 of its atom's shortest bond.", "Moments that are too large can reverse the polarisation's sign, as they do in iron.", "In our tests r²SCAN made most magnetic metals' net moments too large, a few by over half. A weak moment can be several times too large, and even a large one may not be real.", "r²SCAN puts the magnetic metals Cr, Fe and Co too low in energy beside many of their compounds, so this crystal's energy above the hull may be too high."], "caution": "Some of these results are doubtful; see the notes after them.", "structure": {"cell": {"a": 3.821}, "sites": [["Co", "3c", 0, 0.5, 0.5], ["In", "1a", 0, 0, 0], ["N", "1b", 0.5, 0.5, 0.5]], "relaxed_in": "r²SCAN", "starting_structure": "a calculated one from the Materials Project"}, "values": {"magnetic_order": "ferromagnetic", "kind_of_order_is_decided_in_this_method": true, "net_moment_μB_per_formula_unit": 3.29, "magnetisation_T": 0.69, "site_moments_μB": {"Co": 1.09, "In": -0.04, "N": 0.15}, "spin_polarisation_at_fermi_level_percent": -51, "list_of_orders": [{"order": "parallel spins", "energy_meV_per_magnetic_atom": 0}, {"order": "spins opposed in 1/3 of the Co–Co pairs at 2.70 Å and 1/3 of the bridged Co–Co pairs at 3.82 Å", "energy_meV_per_magnetic_atom": 89}, {"order": "parallel spins on Co with the smaller Co opposed (0.3 to 1.4 μB on Co)", "energy_meV_per_magnetic_atom": 89}, {"order": "spins opposed in half of the Co–Co pairs at 2.70 Å and all of the bridged Co–Co pairs at 3.82 Å", "energy_meV_per_magnetic_atom": 114}]}, "ground_state": {"method": "r²SCAN", "program": "dft", "energy_above_hull_meV_per_atom": 41}, "notes_on_the_results": {"notes": ["By their coarse meshes of k-points, the list's energies can be several meV off.", "The polarisation is averaged over about 0.1 eV, and is negative since it favours the minority spin.", "The pairs that N bridges at over 140° are Co–N–Co at 3.82 Å (180°).", "This is the lowest state found from eight collinear starts. The list's distances and energies, per Co, are from rougher runs with fewer k-points, on the structure relaxed from parallel spins. With the two compared states relaxed and with the full k-points, the best other state lies 82 meV per Co higher. The list leaves out further states, from +92 up."]}}